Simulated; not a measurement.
{"formula": "KMo3O9", "space_group": "C2/m", "property": "relaxed structure and ground state", "method": {"name": "optB86b-vdW", "program": "VASP 6.6.1", "in_general": "The crystal is relaxed with density functional theory in VASP, a plane-wave PAW code, using optB86b-vdW, a nonlocal van der Waals functional, with spin. DFT starts from a learned potential's guess (PET-MAD or PET-OMat) where that lies near the starting structure, and from the starting structure too where the guess goes far. A few collinear magnetic orders are tried wherever a moment survives, and the relaxation keeps the starting symmetry unless such an order lowers it. All this is at 0 K, for perfectly ordered crystals, without zero-point energy, spin–orbit coupling or a Hubbard U. VASP gives the energies, forces and stresses, and our own optimiser moves the atoms and the cell, with the stress corrected for the finite cutoff."}, "values": {"volume_Å3_per_atom": 13.56, "density_g_per_cm3": 4.44, "formation_energy_eV_per_atom": -2.152, "band_gap_eV": 0.69, "least_direct_gap_eV": 0.73, "magnetic_order": "none"}, "structure": {"cell": {"a": 14.334, "b": 7.701, "c": 6.393, "beta": 92.44}, "sites": [["K", "4i", 0.1848, 0, 0.8394], ["Mo", "4i", 0.3755, 0, 0.3612], ["Mo", "8j", 0.0611, 0.2403, 0.2676], ["O", "4g", 0, 0.2407, 0], ["O", "4i", 0.0401, 0, 0.2954], ["O", "4i", 0.2715, 0, 0.4835], ["O", "4i", 0.3477, 0, 0.0985], ["O", "4i", 0.46, 0, 0.6931], ["O", "8j", 0.084, 0.2618, 0.5886], ["O", "8j", 0.1741, 0.2397, 0.1996]], "relaxed_in": "optB86b-vdW", "starting_structure": "a measured one from the Crystallography Open Database", "before_relaxation": {"space_group": "C2/m", "cell": {"a": 14.299, "b": 7.737, "c": 6.394, "beta": 92.62}, "sites": [["K", "4i", 0.183, 0, 0.8351], ["Mo", "4i", 0.377, 0, 0.3594], ["Mo", "8j", 0.0601, 0.2396, 0.269], ["O", "4g", 0, 0.2415, 0], ["O", "4i", 0.0401, 0, 0.2951], ["O", "4i", 0.2739, 0, 0.4824], ["O", "4i", 0.3473, 0, 0.0967], ["O", "4i", 0.4615, 0, 0.6897], ["O", "8j", 0.0835, 0.2622, 0.5911], ["O", "8j", 0.1726, 0.2412, 0.2037]]}}, "measured": ["Measured at an unlisted temperature: a = 14.299 Å, b = 7.737 Å, c = 6.394 Å and β = 92.62° (Zeitschrift für Naturforschung B 32, 365, 1977; COD 7221173). The relaxed volume is 0.2% smaller. In the measured cell, the relaxed fractional coordinates put every atom within 0.04 Å of its measured place."], "notes_on_the_results": {"notes": ["Relaxed KMo₃O₉: space group C2/m, 26 atoms in the primitive cell, 13.56 Å³ per atom, 4.44 g/cm³", "Neighbours: K has 11 O at 2.64 to 3.43 Å [1 more O at 3.65 Å]. Mo1 has 6 O (2 at 1.71, 2 at 1.95 and 2 at 2.40 Å, the nearest two 106° apart) [MoO₆ octahedron, uneven bonds, angles 70 to 106°]. Mo2 has 6 O at 1.69 to 2.32 Å [MoO₆ octahedron, uneven bonds, angles 73 to 101°]. O1 has 2 Mo at 1.89 Å (180° apart) and 2 K at 3.43 Å. O2 has 2 Mo at 1.88 Å (158° apart) and 1 K at 3.30 Å. O3 and O4 have 1 Mo at 1.71 Å and 1 K at 2.64 to 2.80 Å. O5 has 4 Mo (2 at 2.04 and 2 at 2.40 Å, the nearest two 157° apart). O6 has 3 Mo (1 at 1.95, 1 at 2.07 and 1 at 2.32 Å) and 1 K at 2.92 Å. O7 has 1 Mo at 1.69 Å and 2 K at 2.86 and 2.96 Å. The shortest Mo–Mo distance is 3.21 Å and K–Mo 3.81 Å.", "Formation energy: −2.152 eV per atom, from bcc K (space group Im-3m), bcc Mo (space group Im-3m) and O₂ molecules.", "Magnetism: no moments. No lower state came from starting with parallel or opposed spins.", "Band gap (optB86b-vdW): 0.69 eV, indirect, from the zone-boundary point k = (0.5, 0.5, 0) to a point near k = (0.01, 0.5, −0.31). The least direct gap is 0.73 eV, at the zone-boundary point k = (0.5, 0.5, 0). Here k is in the reciprocal axes of the conventional cell."]}, "run_times": {"this_calculation": ["The learned potential PET-MAD, first guess at the structure, which DFT may not use (26 atoms): 11 s on 4 vCPUs (Intel Xeon).", "VASP, optB86b-vdW single point, 4 runs (26 atoms): from 81 s (18 k-points, light settings) to 3.0 min (60 k-points) on 32 vCPUs (AMD EPYC), summing to 8.4 min.", "The learned potential PET-OMat, finite-difference Hessian to precondition DFT's relaxation (26 atoms): 14 s on 4 vCPUs (AMD EPYC).", "VASP, optB86b-vdW relaxation (26 atoms, 30 k-points, 4 steps): 7.2 min on 32 vCPUs (AMD EPYC).", "VASP, optB86b-vdW single point with band energies (26 atoms, 60 k-points, bands at 171 k-points): 13 min on 32 vCPUs (AMD EPYC).", "Together these used 15 vCPU-hours."]}}